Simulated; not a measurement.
{"formula": "ZnNiF5", "space_group": "P2_1/c", "property": "effective masses", "method": {"name": "r²SCAN+U without spin–orbit coupling or phonons, as the bare bands' conductivity masses, averaged over each edge's carriers at 300 K", "program": "The DFT code and BoltzTraP2 26.3.1"}, "notes": ["A carrier's mass is the harmonic mean over directions.", "The distance to the next band is the least at one k-point, among the states within 0.1 eV of the edge.", "The moments are held in their order, which a real crystal may have lost at 300 K. Another order, even of nearly the same energy, can halve or double a heavy mass.", "Values are capped at 50 mₑ. A heavier mass is only rough, and the interpolation's noise can make it far too light.", "These masses can depend strongly on the U, and with the same U two codes differed by a quarter in one of our tests. Real carriers in such a crystal may hop as small polarons, which are left out.", "The remaining notes are on the crystal's structure and ground state.", "In our tests on five chlorides and bromides, the gap in r²SCAN with a U was up to 1.5 eV too narrow. We have tested no fluoride, whose gap may be several eV too narrow.", "r²SCAN+U can choose the wrong magnetic order, or give one to a crystal that really has none."], "caution": "Some of these results are doubtful; see the notes after them.", "structure": {"cell": {"a": 4.878, "b": 9.35, "c": 7.449, "beta": 110.9}, "sites": [["Zn", "4e", 0.0341, 0.0141, 0.2407], ["Ni", "4e", 0.3832, 0.2428, 0.6235], ["F", "4e", 0.0663, 0.1252, 0.593], ["F", "4e", 0.1439, 0.1099, 1.007], ["F", "4e", 0.2981, 0.6452, 0.3438], ["F", "4e", 0.3402, 0.1701, 0.3615], ["F", "4e", 0.3885, 0.5986, 0.757]], "relaxed_in": "r²SCAN+U (U = 2.4 eV on Ni)", "starting_structure": "a calculated one from the Materials Project"}, "values": {"electron_mass_mₑ": 3.2, "electron_masses_by_direction_mₑ": {"at 23° from the normal to the bc plane": 1.9, "along b": 2.5, "at 4° from [10−1]": "over 50"}, "electron_density_of_states_mass_mₑ": 4.3, "effective_density_of_conduction_states_at_300_K_per_cm3": 2.3e+20, "distance_to_the_next_conduction_band_of_its_spin_eV": 0.14, "hole_mass_mₑ": 11, "hole_masses_by_direction_mₑ": {"normal to the bc plane": 7.1, "along b": 12, "along c": 16}, "hole_density_of_states_mass_mₑ": 10, "effective_density_of_valence_states_at_300_K_per_cm3": 8.4e+20, "distance_to_the_next_valence_band_of_its_spin_eV": 0.0}, "ground_state": {"method": "r²SCAN+U", "program": "dft", "energy_above_hull_meV_per_atom": 33, "magnetic_order": "antiferromagnetic"}, "notes_on_the_results": {"notes": ["Electrons: 1.95 mₑ at 23° from the normal to the bc plane, 2.54 along b and 59 at 4° from [10−1], with a harmonic mean of 3.25. Their density-of-states mass, with all bands and valleys, is 4.33 mₑ. At the edge's own wavevector, the next band of its spin lies 0.37 eV higher. Among the states within 0.1 eV of the edge, that vertical distance falls to about 0.14 eV.", "The gap of these bands, 1.32 eV, is well under HSE06's, 3.18, but HSE06 can overstate the gaps of such compounds, so either may be the nearer.", "The magnetic cell is twice as large as the crystal's primitive cell. That folds the bands, so the next band can be the same one, brought from another wavevector."], "on_the_method": {"known_error": "We have no test on magnets or on bands as narrow as its electrons' and holes', whose masses depend strongly on the functional and the U, and whose real carriers often hop as small polarons."}}, "run_times": {"this_property": ["r²SCAN+U single point with band energies, 12 runs (56 atoms, 60 k-points, spin-polarised): from 28 s (bands at 1 k-point) to 2.6 min (bands at 108 k-points) on 16 vCPUs, summing to 22 min.", "BoltzTraP2, band interpolation and Boltzmann transport (56 atoms, 32 bands, 431 irreducible k-points): 11 s on 4 vCPUs (AMD EPYC).", "Together these used 6.0 vCPU-hours."]}}